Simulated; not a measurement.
{"formula": "La2AuTe", "space_group": "R-3m", "property": "electric field gradients and quadrupole couplings", "method": {"name": "r²SCAN+rVV10", "program": "dft", "known_error": "In our tests on 74 crystals, none a known magnet or with a U, 83 quadrupole couplings lay typically 10% from the measured ones, but small ones can be far off, and in four salts with nearly degenerate d orbitals Fe's Mössbauer splittings were mostly 1.6 to 3 times too large."}, "notes": ["The gradients are for atoms at rest. Vzz is the tensor's principal value of largest size. A coupling is the size of eQVzz/h, for the isotope's tabulated quadrupole moment Q (Stone, IAEA, INDC(NDS)-0833, 2021). The gradients are calculated with harder PAW data than usual, which can change the gradients at elements other than Au by about a tenth.", "Spin–orbit coupling is left out, which can move the gradients at and beside Au and Te. In our tests it moved some heavy elements' by next to nothing, and Bi's in Bi₂Se₃ by over half.", "The gradients are those of the magnetic state, whose order, uneven filling of the orbitals or slight distortion can give a site a gradient or an asymmetry that the structure's symmetry forbids. Where it makes a site's atoms differ, the largest is given. An NQR line leaves out the hyperfine field of that order, which would split it."], "caution": "Some of these results are doubtful; see the notes after them.", "structure": {"cell": {"a": 4.354, "c": 23.44}, "sites": [["La", "6c", 0, 0, 0.2564], ["Au", "3a", 0, 0, 0], ["Te", "3b", 0, 0, 0.5]], "relaxed_in": "r²SCAN+rVV10", "starting_structure": "a calculated one from the Alexandria database"}, "values": {"sites": {"La": {"Vzz_1e21_V_per_m2": -4.36, "asymmetry": 0.0, "isotope": "139La", "quadrupole_coupling_size_MHz": 21.7, "highest_NQR_line_MHz": 4.66}, "Te": {"Vzz_1e21_V_per_m2": 1.42, "asymmetry": 0.0}}}, "ground_state": {"method": "r²SCAN+rVV10", "program": "dft", "energy_above_hull_meV_per_atom": 83, "magnetic_order": "ferromagnetic", "kind_of_order_is_decided_in_this_method": false}, "notes_on_the_results": {"notes": ["By Löwdin's projections, Au's d orbitals hold 9.55 electrons, and dxy + dx²−y² − (dxz + dyz)/2 − dz² is +0.01, with z along the axis of Vzz. These counts move charge from anions to cations, so they compare only between sites with like neighbours, and to about 0.03 electron. A positive imbalance makes Vzz more positive, but uneven p orbitals, which aren't counted, often outweigh it.", "At La and Te, a coarser mesh of k-points may change the gradient by up to a quarter, or by 0.04 × 10²¹ V/m² where it is small.", "The remaining notes are on the crystal's structure and ground state.", "The magnetic order is undecided, since a rougher run with opposed spins, which are slight within the atomic spheres, ended near or below parallel spins and wasn't followed up. DFT often gives a metal weak moments that the real one lacks, so this one's may not be real."]}, "run_times": {"this_property": ["r²SCAN+rVV10 single point with electric field gradients, 2 runs (4 atoms, spin-polarised, 800 eV cutoff): 2.1 min (3,200 k-points) and 5.2 min (8,788 k-points) on 16 vCPUs (Intel Xeon).", "r²SCAN+rVV10 single point (4 atoms, 2,025 k-points, spin-polarised): 56 s on 16 vCPUs (Intel Xeon).", "Together these used 2.2 vCPU-hours."]}}